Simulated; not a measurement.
{"formula": "Y4Fe3B6", "space_group": "C2/m", "property": "Bader charges", "method": {"name": "r²SCAN, with Bader's analysis of the density", "program": "our DFT code", "known_error": "In our tests on over 100 crystals, our DFT code's and VASP's mean charges of an element differed by 0.01 e in the median, and by about 0.3 e at most, in perchlorates, where our DFT code's match a calculation with all the electrons."}, "notes": ["Sites are numbered by element in the order of the structure's list, and are given only where an element's atoms differ by 0.05 e or more.", "A Bader charge is not an oxidation state: in a salt it's usually smaller, and in an alloy it also counts how the atoms share the space.", "Our own script averages the atoms' charges, and gives any maximum of the density on a bond between two like atoms of a non-metal or metalloid to those atoms.", "Electrons between the atoms, as in an electride, count as an atom's unless the density has a maximum there.", "The remaining notes are on the crystal's structure and ground state.", "r²SCAN puts the magnetic metals Cr, Fe and Co too low in energy beside many of their compounds, so one that has been made can seem unstable, most of all where that element is among its competing phases.", "r²SCAN can give a metal moments that are too large, or that the real one lacks, and can choose the wrong order."], "caution": "The crystal's structure or ground state is in some doubt; see the notes after the results.", "values": {"mean_charges_e": {"Y": 1.38, "Fe": -0.53, "B": -0.66}, "charges_of_unlike_sites_e": {"Fe1": -1.25, "Fe2": -0.18}, "mean_basin_volumes_Å3": {"Y": 16.9, "Fe": 19.9, "B": 9.0}}, "structure": {"cell": {"a": 9.312, "b": 5.346, "c": 7.526, "beta": 105.2}, "sites": [["Y", "4i", 0.2244, 0, 0.769], ["Y", "4i", 0.4444, 0, 0.2318], ["Fe", "2a", 0, 0, 0], ["Fe", "4i", 0.1279, 0, 0.3315], ["B", "4h", 0, 0.1679, 0.5], ["B", "8j", 0.1669, 0.334, 0.5013]], "relaxed_in": "r²SCAN", "starting_structure": "a calculated one from the Materials Project"}, "ground_state": {"method": "r²SCAN", "program": "our DFT code", "energy_above_hull_meV_per_atom": 75, "magnetic_order": "antiferromagnetic"}, "notes_on_the_results": {"notes": ["The remaining notes are on the crystal's structure and ground state.", "The crystal's relaxation began in space group R-3m with 13 atoms in the primitive cell, and didn't keep that symmetry.", "Against the structure on which the magnetic orders were first compared, the lowest one's relaxation strains the crystal by up to 8.2% and shifts atoms by up to 0.31 Å."]}, "run_times": {"this_property": ["Our DFT code, r²SCAN single point with Bader charges (26 atoms, 392 k-points, spin-polarised): 1.9 min on 16 vCPUs (AMD EPYC)."]}}